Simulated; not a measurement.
{"formula": "RbErO2", "space_group": "R-3m", "property": "lattice thermal conductivity", "of": {"temperature_K": 300}, "method": {"name": "the phonons' Boltzmann equation with three-phonon, four-phonon and isotope scattering, and wave-like tunnelling between branches, on forces from r²SCAN", "program": "Our DFT code, phono3py 4.13 and FourPhonon 1.3, with our own scripts for the force constants", "known_error": "In our test of r²SCAN near 300 K on 44 crystals that are bonded in three dimensions, it lay typically 13% above single crystals' measured values and 50% above polycrystals', and one in ten was off by a factor of 2."}, "notes": ["The conductivity is a mean over directions, for the perfect lattice as it is at 0 K, whether or not that survives to this temperature.", "The force constants were fitted to the forces in 108 randomly displaced supercells, with Born charges found by perturbation theory in our DFT code with r²SCAN.", "The strongest bonds set the cubic forces' share, which says little of a loosely held atom.", "The carriers' medians are weighted by the heat that each mode carries, and that of the free path needn't be the product of the other two. These medians follow whichever modes still carry the heat, so more scattering can raise them.", "The carriers' speed along a direction is only its part that way, and the figures that name no direction are of the mean.", "Branches are counted from the lowest at each wavevector.", "The phonons' mesh has 3,969 wavevectors, and a listed mode's share of the heat is that of all its equivalent wavevectors together. The modes nearest Γ also stand for the longer waves that the mesh misses, so their shares, and those of the lowest frequencies, depend on the mesh.", "Tunnelling between branches is in the conductivity, and is left out of the shares of the heat and of the medians.", "The grains' walls are taken to scatter every phonon. The values by axis within one grain include tunnelling.", "The 4f levels of Er, which scatter phonons and hold heat in a real crystal, are left out.", "Wavevectors q are in the reciprocal axes of the conventional cell.", "Our tests of these vibrations against measurement had no crystal with a partly filled 4f shell in the core.", "The remaining notes are on the crystal's structure and ground state.", "Er is calculated as trivalent, with its 4f electrons held in the core, so their moment and levels are left out. Its PAW file is pslibrary's, regenerated with an added f projector that was set by agreement with VASP.", "The gap in r²SCAN is usually too narrow, but the 4f levels that are left out, above all Pr's and Tb's, can really lie inside a wide gap, and make the real one narrower still."], "values": {"conductivity_W_per_m_K": 8.9, "conductivity_by_axis_W_per_m_K": {"a": 11, "b": 11, "c": 4.9}, "isotopically_pure_conductivity_W_per_m_K": 9.0, "conductivity_in_100_nm_grains_W_per_m_K": 6.6, "conductivity_by_axis_within_one_100_nm_grain_W_per_m_K": {"a": 8.2, "b": 8.2, "c": 3.5}, "frequency_below_which_heat_is_carried_in_100_nm_grains_cm-1": {"50%": 94, "90%": 172}, "percent_of_heat_by_the_lowest_three_branches_in_100_nm_grains": 51, "lattice_thermal_diffusivity_mm2_per_s": 4.1, "isochoric_heat_capacity_MJ_per_m3_K": 2.17, "heat_carriers": {"median_free_path_nm": 20, "median_speed_km_per_s": 2.4, "median_lifetime_ps": 9.2, "percent_of_heat_capacity_that_carries_half_the_heat": 3.9}, "heat_carriers_along_the_best_direction": {"median_speed_km_per_s": 1.9, "median_lifetime_ps": 8.8, "percent_of_heat_capacity_that_carries_half_the_heat": 2.8}, "heat_carriers_along_the_worst_direction": {"median_speed_km_per_s": 1.6, "median_lifetime_ps": 12, "percent_of_heat_capacity_that_carries_half_the_heat": 0.98}, "frequency_below_which_heat_is_carried_cm-1": {"50%": 85, "90%": 156}, "percent_of_heat_by_frequency_cm-1": {"0 to 50": 25, "50 to 100": 38, "100 to 150": 26, "150 to 200": 6, "200 to 250": 0, "250 to 300": 1, "over 300": 5}, "percent_of_heat_by_branch": {"1": 15, "2": 21, "3": 22, "4": 12, "5": 16, "6": 7, "7 to 12": 6}, "modes_that_carry_the_most_heat": [{"branch": 3, "at": "q = (1/21, 0, 0)", "equivalent_wavevectors": 6, "frequency_cm-1": 29, "speed_km_per_s": 5.3, "lifetime_ps": 73, "percent_of_heat": 4.0}, {"branch": 2, "at": "q = (1/21, 0, 0)", "equivalent_wavevectors": 6, "frequency_cm-1": 17, "speed_km_per_s": 3.2, "lifetime_ps": 110, "percent_of_heat": 2.2}, {"branch": 1, "at": "q = (1/21, 0, 1/3)", "equivalent_wavevectors": 6, "frequency_cm-1": 20, "speed_km_per_s": 2.7, "lifetime_ps": 140, "percent_of_heat": 1.9}, {"branch": 2, "at": "q = (1/21, 0, 1/3)", "equivalent_wavevectors": 6, "frequency_cm-1": 25, "speed_km_per_s": 3.1, "lifetime_ps": 60, "percent_of_heat": 1.1}, {"branch": 3, "at": "q = (0, 1/21, 1/3)", "equivalent_wavevectors": 6, "frequency_cm-1": 35, "speed_km_per_s": 4.4, "lifetime_ps": 29, "percent_of_heat": 1.0}, {"branch": 2, "at": "q = (0, 1/21, 1/3)", "equivalent_wavevectors": 6, "frequency_cm-1": 25, "speed_km_per_s": 3.1, "lifetime_ps": 57, "percent_of_heat": 1.0}, {"branch": 3, "at": "q = (1/21, 1/21, 0)", "equivalent_wavevectors": 6, "frequency_cm-1": 49, "speed_km_per_s": 4.9, "lifetime_ps": 24, "percent_of_heat": 0.9}, {"branch": 3, "at": "q = (1/21, 1/21, 1/3)", "equivalent_wavevectors": 12, "frequency_cm-1": 52, "speed_km_per_s": 4.6, "lifetime_ps": 13, "percent_of_heat": 0.8}], "heat_capacity_weighted_anharmonic_linewidth_percent_of_frequency": 1.7, "cubic_forces_at_classical_thermal_displacements_percent_of_harmonic": 18, "four_phonon_percent_of_heat_carrying_phonons_scattering": 13, "tunnelling_percent_of_conductivity": 2}, "structure": {"cell": {"a": 3.435, "c": 19.481}, "sites": [["Rb", "3a", 0, 0, 0], ["Er", "3b", 0, 0, 0.5], ["O", "6c", 0, 0, 0.2247]], "relaxed_in": "r²SCAN", "starting_structure": "a measured one from the Crystallography Open Database"}, "ground_state": {"method": "r²SCAN", "program": "our DFT code", "energy_above_hull_meV_per_atom": 0, "magnetic_order_without_4f_moments": "none"}, "notes_on_the_results": {"notes": ["The conductivity would be 22% higher without four-phonon scattering, and 7% lower in the relaxation-time approximation.", "Our own correction for the longest sound waves, which phono3py's mesh samples poorly, gives 6% of the conductivity.", "By the fitted force constants, the lowest optical mode at Γ is 70 cm⁻¹, moving the atoms mostly perpendicular to c, with 69% of its kinetic energy on Rb and 29% on Er; and the lowest mode of the waves that double the cell, at q = (0, 0, 3/2), is 42 cm⁻¹, moving the atoms mostly perpendicular to c, with 88% of its kinetic energy on Er and 12% on O. A mode can be low because its atoms are heavy, so these shares needn't show which atom is held most loosely.", "A separate calculation of its harmonic spectrum, by frozen waves, found no imaginary mode at its own wavevectors."]}, "run_times": {"this_property": ["Drawing of randomly displaced supercells: 1 s on 4 vCPUs (AMD EPYC).", "Our DFT code, r²SCAN single point, 110 runs: from 6 s (16 atoms, 8 k-points) to 25 s (32 atoms, 12 k-points) on 4 vCPUs, summing to 22 min.", "Our DFT code, r²SCAN single point, 2 runs (32 atoms, 18 k-points): 10 to 12 s each on 16 vCPUs (AMD EPYC).", "Our DFT code, r²SCAN DFPT permittivity and Born charges with their ground state (4 atoms, 196 k-points, 256-point k-mesh for the field's response in a reduced basis, 672-point k-mesh for the sum of the electric susceptibility): 88 s on 4 vCPUs (AMD EPYC).", "phono3py and FourPhonon, phonon Boltzmann transport with three-phonon scattering and randomly sampled four-phonon processes, after a fit of force constants to given forces (4 atoms, 3,969 three-phonon q-points): 3.3 min on 16 vCPUs (AMD EPYC).", "Together these used 2.6 vCPU-hours."]}}